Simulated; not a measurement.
{"formula": "Sc3Ru3SiP2", "space_group": "P-62m", "property": "optical response and colour of a metal", "method": {"name": "r²SCAN", "program": "dft", "known_error": "In our tests on 21 metals, its reflectance near 633 nm missed the measured one by 4 percentage points in the median, but by 19 to 28 in copper, TiN and AuAl₂, and in an earlier test by 38 in VN."}, "notes": ["The spectrum is that of independent particles, without local fields or spin–orbit coupling. The free electrons' damping isn't calculated, but taken as 0.1 eV. The transitions between bands are smeared by 0.1 eV, and their lifetimes, which would smooth peaks and dips, are left out.", "A reflectance is a flat surface's at normal incidence, and the colour is that of its mirror reflection in daylight. They and ε are means over polarisations. The film is free-standing and has that mean ε, and the sunlight is AM1.5G. The sphere is far smaller than the wavelength, and a value for a range is a mean over photon energy. The dip is the lowest clear local minimum from 390 to 750 nm, and its place is only rough.", "The lowest plasmon is taken as the first energy at which ε₁ rises through zero with an ε₂ under 2, or under 5 if that zero is sharp. The strongest peak of energy loss can lie far higher. Over 8 eV ε₁ often grazes zero, so the plasmon can be many eV wide, and another zero could have counted. Its energy hasn't been tested against measurement."], "caution": "Some of these results are doubtful; see the notes after them.", "values": {"unscreened_plasma_energy_of_free_electrons_eV": 3.91, "least_unscreened_plasma_energy_over_polarisations_eV": 1.22, "polarisation_of_plasmon_and_onset": "along c", "lowest_plasmon_eV": 20.23, "interband_onset_eV": null, "reflectance_percent": {"450 nm": 47, "550 nm": 46, "633 nm": 51, "650 nm": 51}, "permittivity_at_633_nm": {"ε1": 9.1, "ε2": 26}, "dip_in_reflectance": {"wavelength_nm": 520, "reflectance_percent": 44}, "interband_ε2": {"0.5 eV": 7.1, "0.75 eV": 7.2, "1 eV": 6.3, "1.25 eV": 8.8, "1.5 eV": 14, "2 eV": 24, "3 eV": 18, "5 eV": 9.3}, "colour_CIELAB": {"L*": 74, "a*": 4, "b*": 0, "C*": 4}, "sunlight_absorbed_by_an_opaque_piece_percent": 47, "daylight_through_a_10_nm_film_percent": 24, "width_of_hyperbolic_range_eV": 1.12, "absorption_of_a_small_sphere_in_water_um2_per_um3": {"400 to 700 nm": 11, "700 to 1350 nm": 4.8}, "mean_interband_ε2_from_800_to_2500_nm": 8.5}, "structure": {"cell": {"a": 6.605, "c": 3.589}, "sites": [["Sc", "3f", 0.4115, 0, 0], ["Ru", "3g", 0.752, 0, 0.5], ["Si", "1a", 0, 0, 0], ["P", "2d", "1/3", "2/3", 0.5]], "relaxed_in": "r²SCAN", "starting_structure": "a calculated one, made by putting other elements into a structure from the Materials Project or the Crystallography Open Database and relaxing it with the learned potential PET-OMat"}, "ground_state": {"method": "r²SCAN", "program": "dft", "energy_above_hull_meV_per_atom": 0, "magnetic_order": "none"}, "notes_on_the_results": {"notes": ["The free electrons' plasma energy is 3.91 eV (1.2 across c and 6.6 along c). The plasmon is given for light polarised along c, where the crystal conducts best. That polarisation's ε₁ first rises through zero at 1.67 eV, but with an ε₂ of 7.2 that is too damped to count as a plasmon. The lowest zero that is sharp, or has little loss, is the plasmon at 20.23 eV.", "Up to 8 eV, the mean ε₂ of the transitions between bands has local peaks of 26 at 1.9 eV and 19 at 3.2 eV. For light polarised along c, the ε₂ of the transitions between bands is already over 1 at 0.3 eV, the lowest energy that is looked at, so no onset is given. A clear window, in which it stays under 1 just above the plasmon, is looked for only where the plasmon lies under 5 eV.", "At 633 nm, by axis, ε is 11 + 32i across c and 6.1 + 12i along c. Depending on the polarisation, it reflects 58% across c and 39% along c, a contrast of 18 points by the unrounded values.", "Between 0.5 and 5 eV, a small sphere of it in water absorbs with its most prominent peak at 1.58 eV, where its cross-section for each volume is 9.1 μm² per μm³ and ε is −2.4 + 7.1i for the polarisation that absorbs most. By 5 eV that cross-section has risen further, to 55. The sphere's plasmon needs ε₁ near −3.5 and a small ε₂.", "From 0.3 eV, the lowest energy that is looked at, to 1.42 eV the crystal is hyperbolic: ε₁ is negative for one polarisation and positive for another, and in both larger in size than ε₂. The loss matters least at 0.78 eV, where ε is 23 + 6.9i across c and −54 + 17i along c. Its upper end is set by the negative ε₁, and just beyond it ε is −7.1 + 7.3i along c.", "Its free electrons move almost only along one direction. Such a metal often opens a gap by a Peierls distortion, which needs a larger cell or less symmetry than the relaxation allows."]}, "run_times": {"this_property": ["r²SCAN single point with independent-particle optics (9 atoms, 588 k-points, 72 empty bands): 48 min on 4 vCPUs (AMD EPYC)."]}}